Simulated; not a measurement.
{"material": "amorphous La₀.₅Ta₀.₅O₁.₇₁N₀.₁₉ on InAs", "family": "amorphous insulators on silicon, germanium and other cubic channels", "design": {"channel": "InAs", "host": "La", "guest": "Ta", "share": 0.5, "nitrogen": 0.1}, "what": "band alignment of amorphous La₀.₅Ta₀.₅O₁.₇₁N₀.₁₉ and InAs(001), as the mean of 10 stacks", "method": "A stack is periodic, with two abrupt interfaces on InAs(001), and has no native oxide, interlayer, hydrogen or fixed charge. Both of the channel's faces end in In. The insulator has just enough extra anions to take the electrons of the faces' cut bonds. The insulator was melted and quenched between the faces by the learned potential PET-MAD, with every mass set to 25 u, under restraints that keep the channel whole, its back bonds free of anions, the anions apart and the film unpolarised. Then r²SCAN relaxed it for up to about eight steps at one k-point, with the channel's inner planes held, and lined up the two sides by the potentials at their atoms. The insulator's edges are medians over 6 cells of the glass alone, which PET-MAD quenched and r²SCAN relaxed. They are from PBE0 with 1/ε∞ of exact exchange, in one snapshot of PET-MAD's zero-point and 300 K vibrations. The channel's edges are HSE06's at r²SCAN's lattice, with the valence edge raised as spin–orbit coupling raises r²SCAN's. The code is our DFT code, but for the channel's lattice and spin–orbit shift and the glass's ε∞, which are VASP's. The optical permittivity is from r²SCAN in VASP.", "check_against_measurements": {"summary": "This method failed its check, against internal photoemission from one group on 12 channels and photoemission from seven groups on silicon. Between channels, a change in the insulator's conduction edge over the channel's valence edge was 0.68 eV off (root mean square), where 0.5 was allowed and predicting no change gives 0.70. A change of insulator was 0.69 eV off for electrons, against 0.64, and 0.87 for holes, against 0.92. Without silica, both were about twice as far off as predicting no change. Against internal photoemission, the conduction edges of insulators other than silica lay 0.5 eV too low on silicon, on average, and 0.5 eV too high on germanium. Barriers for holes were 0.7 eV too high on average, and Al₂O₃'s and HfO₂'s on silicon 0.9 to 2.3 eV too high. Nine of the alloy channels weren't compared, SiGe among them. The channel's gap, which the barrier for electrons subtracts, is unchecked, as are the density, the permittivity and the bonds.", "properties": {}}, "caveats": ["The potential feels no long-range field, and it sets where the ions near the interface end up, and so the interface's dipole. Melting eight pairs again in r²SCAN moved their mean barriers by up to 0.7 eV, and the standard errors leave that out.", "A stack has a gap if r²SCAN gives it over 0.3 eV at its one k-point. The others are averaged in, and the mean is unsound if they are the majority.", "By our own rule, a cell is partly crystallised if its cations' strongest Bragg peak is over half a perfect crystal's. Glassy ones have 0.15 to 0.4 of it, and some lie between.", "The hybrid's gaps of these glasses can miss those of real films by about 2 eV either way. Silica's is 9.9 eV against a measured 8.9 (Afanas'ev and Stesmans, 2000)."], "percent_of_stacks_with_a_gap": 100.0, "channel_gap_ev": 0.236, "values": {"electron_barrier_ev": 3.13, "hole_barrier_ev": 1.565, "insulator_gap_ev": 4.931, "density_g_cm3": 6.932, "optical_permittivity": 4.232}, "standard_errors_of_sampling": {"electron_barrier_ev": 0.093, "hole_barrier_ev": 0.082, "insulator_gap_ev": 0.094, "density_g_cm3": 0.116, "optical_permittivity": 0.085}, "standard_deviation_between_stacks_ev": 0.214, "with_the_glass_edges_from": {"r2scan": {"electron_barrier_ev": 2.574, "hole_barrier_ev": 0.931}, "hse06": {"electron_barrier_ev": 2.978, "hole_barrier_ev": 1.502}, "dielectric_dependent_pbe0_at_rest": {"electron_barrier_ev": 3.291, "hole_barrier_ev": 1.827}}, "partly_crystallised_but_counted_with_the_rest": {"stacks": "0 of 10", "cells_of_the_glass": "1 of 6"}, "definitions": "The barrier for holes is the channel's valence edge less the insulator's, and that for electrons is the insulator's conduction edge less the channel's. By our own rule, the glass's valence edge passes over one filled level for every 20 anions, which in oxides usually puts it 0.2 to 0.7 eV under the highest, and with nitrogen can put it further. Its conduction edge passes over up to as many empty levels that are spread over fewer than ten atoms.", "run_times": ["r²SCAN and HSE06 on the channel's crystal in our DFT code (8 atoms): 52 s on 16 vCPUs (AMD EPYC).", "melt, quench and vibrations of the glass with PET-MAD, 6 runs (93 atoms): 976 to 1,586 s each on 4 vCPUs (Intel Xeon).", "r²SCAN relaxation of the glass in our DFT code, 6 runs (93 atoms): 315 to 918 s each on 16 vCPUs (Intel Xeon).", "levels of the glass in our DFT code, once with HSE06 and twice with dielectric-dependent PBE0, 6 runs (93 atoms): 209 to 682 s each on 16 vCPUs (AMD EPYC, Intel Xeon).", "melt and quench of the insulator on the channel with PET-MAD, 10 runs (239 atoms): 629 to 1,453 s each on 16 vCPUs (AMD EPYC, Intel Xeon).", "r²SCAN relaxation of the stack in our DFT code, 10 runs (239 atoms): 342 to 2,094 s each on 16 vCPUs (AMD EPYC, Intel Xeon)."]}